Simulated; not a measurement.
{"formula": "Ba2CuF6", "space_group": "Cmce", "property": "Bader charges", "method": {"name": "r²SCAN, with Bader's analysis of the density", "program": "our DFT code", "known_error": "In our tests on over 100 crystals, our DFT code's and VASP's mean charges of an element differed by 0.01 e in the median, and by about 0.3 e at most, in perchlorates, where our DFT code's match a calculation with all the electrons."}, "notes": ["Sites are numbered by element in the order of the structure's list, and are given only where an element's atoms differ by 0.05 e or more.", "A Bader charge is not an oxidation state: in a salt it's usually smaller, and in an alloy it also counts how the atoms share the space.", "Our own script averages the atoms' charges, and gives any maximum of the density on a bond between two like atoms of a non-metal or metalloid to those atoms.", "The remaining notes are on the crystal's structure and ground state.", "r²SCAN can choose the wrong magnetic order, or give one to a crystal that really has none."], "caution": "The crystal's structure or ground state is in some doubt; see the notes after the results.", "values": {"mean_charges_e": {"Ba": 1.73, "Cu": 1.36, "F": -0.8}, "charges_of_unlike_sites_e": {"F1": -0.78, "F2": -0.83, "F3": -0.79}, "mean_basin_volumes_Å3": {"Ba": 23.1, "Cu": 9.0, "F": 13.5}}, "structure": {"cell": {"a": 15.785, "b": 5.831, "c": 5.924}, "sites": [["Ba", "8d", 0.35, 0, 0], ["Cu", "4a", 0, 0, 0], ["F", "8d", 0.1188, 0, 0], ["F", "8e", 0.25, 0.248, 0.25], ["F", "8f", 0, 0.2843, 0.1687]], "relaxed_in": "r²SCAN", "starting_structure": "a measured one from the Crystallography Open Database"}, "ground_state": {"method": "r²SCAN", "program": "our DFT code", "energy_above_hull_meV_per_atom": 0, "magnetic_order": "ferromagnetic", "kind_of_order_is_decided_in_this_method": false}, "notes_on_the_results": {"notes": ["The remaining notes are on the crystal's structure and ground state.", "The crystal's relaxation moved far from the starting structure.", "The magnetic order is undecided, since the lowest states are too close to rank with confidence.", "Without a U, the gap in r²SCAN of a compound with moments on an open d shell can be several times too narrow."]}, "run_times": {"this_property": ["Our DFT code, r²SCAN single point with Bader charges (18 atoms, 160 k-points, spin-polarised): 16 s on 16 vCPUs (AMD EPYC)."]}}